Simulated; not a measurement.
{"formula": "Sc5Ga2Te2", "space_group": "Cmce", "property": "plasma frequency and Fermi velocity", "method": {"name": "r²SCAN", "program": "The DFT code and BoltzTraP2 26.3.1", "known_error": "In our tests on 28 metals, its plasma frequencies missed the measured ones by 13% in the median and were mostly too high, most of all in the magnets Fe and FeSn, at 1.7 and 2.6 times the measured."}, "notes": ["BoltzTraP2 interpolated the bands from 620 irreducible k-points. The sums over the Fermi surface are at 300 K, without spin–orbit coupling. The plasma frequency is Drude's, unscreened. All electrons are taken to have one mean free path λ, which isn't calculated. Correlations that make electrons heavier are left out.", "These are the figures of the magnetic order that is given, and can change much with that order."], "caution": "The crystal's structure or ground state is in some doubt; see the notes after the results.", "values": {"plasma_frequency_eV": 1.48, "rms_fermi_velocity_1e5_m_per_s": 2.16, "resistivity_times_mean_free_path_1e-16_ohm_m2": 51.8, "lowest_plasma_frequency_eV": 1.38, "highest_plasma_frequency_eV": 1.57, "resistivity_times_mean_free_path_along_best_axis_1e-16_ohm_m2": 46.6, "resistivity_times_mean_free_path_along_worst_axis_1e-16_ohm_m2": 58.2, "spin_polarisation_of_current_percent": 90}, "structure": {"cell": {"a": 14.457, "b": 7.448, "c": 7.428}, "sites": [["Sc", "4a", 0, 0, 0], ["Sc", "16g", 0.125, 0.1662, 0.3316], ["Ga", "8f", 0, 0.1275, 0.6257], ["Te", "8d", 0.2058, 0, 0]], "relaxed_in": "r²SCAN", "starting_structure": "a calculated one from the Alexandria database"}, "ground_state": {"method": "r²SCAN", "program": "dft", "energy_above_hull_meV_per_atom": 0, "magnetic_order": "ferromagnetic"}, "notes_on_the_results": {"notes": ["The plasma frequency is 1.57 eV along a, 1.48 along c and 1.38 along b, with a root mean square of 1.48.", "The resistivity times λ is 46.6 × 10⁻¹⁶ Ω m² along a, 51.7 along c and 58.2 along b, with a harmonic mean of 51.8.", "The mean plasma frequency is 1.44 eV for the majority spin and 0.34 eV for the minority spin, which add in squares. In these sums the two spins have 0.37 and 0.03 states per eV and atom, with root-mean-square velocities of 2.17 and 1.94 × 10⁵ m/s. With one relaxation time, the current's spin polarisation is 90%, in favour of the majority spin.", "The remaining notes are on the crystal's structure and ground state.", "DFT often gives a metal weak moments that the real one lacks, so this one's may not be real."]}, "run_times": {"this_property": ["r²SCAN single point with band energies, 7 runs (18 atoms, 256 k-points, spin-polarised): from 66 s (bands at 42 k-points) to 2.7 min (bands at 320 k-points) on 16 vCPUs (AMD EPYC), summing to 14 min.", "BoltzTraP2, band interpolation and Boltzmann transport, 4 runs (18 atoms, 16 bands): from 3 s (265 irreducible k-points) to 6 s (620 irreducible k-points) on 4 vCPUs (Intel Xeon), summing to 17 s.", "Together these used 3.7 vCPU-hours."]}}